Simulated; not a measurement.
{"formula": "C11H10F2O2", "space_group": "P-1", "property": "orbital make-up of the electronic states", "method": {"name": "r²SCAN+rVV10, with Löwdin's projections of the states", "program": "our DFT code", "known_error": "In our tests on 61 crystals, our DFT code and VASP agreed within 0.05 eV on a centre and 1 point on a share nine times in ten, but another choice of orbitals often changes a share by 10 to 60% of itself, and typically moves a centre by 0.1 eV, or by 0.3 for an early metal's d and 0.7 for a metal's p."}, "notes": ["Our DFT code projects the states on free atoms' orbitals, made orthogonal by Löwdin's method, and our own script averages over energy, so counts and shares are approximate.", "A shell's centre is the mean energy of the middle 80% of its filled states, over all its element's atoms, and its marks are the means around their 10% and 90% points. Its count includes its share of the bonds, so a formally empty shell has one too.", "Energies are from the valence-band top, and states are counted down to −12 eV. A shell may have gaps between its marks, so its centre is a mean and needn't be a level. Weight in a distant band can pull a mark far out, and the centre too.", "The shares of the highest filled and the lowest empty state are means over any states that are degenerate with them. Those within 0.3 eV can differ, since a flatter band nearby can outweigh that state.", "The rest of the states lies in shells that aren't named, such as most elements' outer s, or in no orbital, as between the atoms.", "The remaining notes are on the crystal's structure and ground state.", "In a crystal of molecules, the gap in r²SCAN+rVV10 was typically 35 to 45% narrower than by G₀W₀ in our tests."], "caution": "Some of these results are doubtful; see the notes after them.", "values": {"filled_shells": {"C 2p": {"electrons_per_atom": 2.7, "centre_eV": -4.91, "lower_mark_eV": -9.3, "upper_mark_eV": -1.2}, "H 1s": {"electrons_per_atom": 0.7, "centre_eV": -5.33, "lower_mark_eV": -10.1, "upper_mark_eV": -2.7}, "O 2p": {"electrons_per_atom": 4.6, "centre_eV": -4.3, "lower_mark_eV": -8.5, "upper_mark_eV": -1.6}, "F 2p": {"electrons_per_atom": 5.2, "centre_eV": -6.13, "lower_mark_eV": -9.3, "upper_mark_eV": -3.3}}, "shares_within_0.3_eV_of_the_valence_band_top_percent": {"C 2p": 90, "O 2p": 5, "F 2p": 3, "H 1s": 1, "the rest": 1}, "shares_within_0.3_eV_of_the_conduction_band_bottom_percent": {"C 2p": 83, "O 2p": 12, "F 2p": 1, "H 1s": 1, "the rest": 4}, "shares_of_the_highest_filled_state_percent": {"C 2p": 90, "O 2p": 5, "F 2p": 3, "H 1s": 1, "the rest": 1}, "shares_of_the_lowest_empty_state_percent": {"C 2p": 83, "O 2p": 11, "H 1s": 1, "F 2p": 1, "the rest": 4}}, "structure": {"cell": {"a": 4.716, "b": 7.275, "c": 13.895, "alpha": 90.05, "beta": 79.92, "gamma": 80.69}, "sites": [["C", "2i", 0.0505, 0.2364, 0.0847], ["C", "2i", -0.0219, 0.1592, 0.6493], ["C", "2i", 0.1506, 0.2857, 0.1643], ["C", "2i", 0.1411, 0.2642, 0.5676], ["C", "2i", 0.1877, 0.6451, 0.95], ["C", "2i", 0.1883, 0.0414, 0.7023], ["C", "2i", 0.2757, 0.1091, 0.7847], ["C", "2i", 0.3176, 0.8626, 0.6686], ["C", "2i", 0.3778, 0.1744, 0.2066], ["C", "2i", 0.4698, 0.2426, 0.288], ["C", "2i", 0.5152, 0.9956, 0.1707], ["H", "2i", -0.0128, 0.3541, 0.5313], ["H", "2i", 0.0516, 0.4188, 0.2005], ["H", "2i", 0.1551, 0.9271, 0.3816], ["H", "2i", 0.1698, 0.742, 0.2984], ["H", "2i", 0.1358, 0.106, 0.0443], ["H", "2i", 0.1784, 0.2474, 0.814], ["H", "2i", 0.2782, 0.3502, 0.5967], ["H", "2i", 0.2818, 0.1664, 0.513], ["H", "2i", 0.45, 0.9372, 0.108], ["H", "2i", 0.4321, 0.6284, 0.0482], ["O", "2i", 0.265, 0.7159, 0.0271], ["O", "2i", 0.3093, 0.4925, 0.9114], ["F", "2i", 0.2361, 0.7861, 0.5918], ["F", "2i", 0.3551, 0.4134, 0.3257]], "relaxed_in": "r²SCAN+rVV10", "starting_structure": "a measured one from the Crystallography Open Database"}, "ground_state": {"method": "r²SCAN+rVV10", "program": "our DFT code", "energy_above_hull_meV_per_atom": 220, "magnetic_order": "none"}, "notes_on_the_results": {"notes": ["What a shell has below the lowest energy that is counted, as in the 2s bands of N, O and F, is left out, so its count can be short. That limit may run through a band here, so the marks and centres of H 1s may depend on it.", "The remaining notes are on the crystal's structure and ground state.", "Its volume ends 10% smaller and its cell's c ends 8% shorter than in the measured structure from which it began. The calculation leaves out thermal and zero-point expansion."]}, "run_times": {"this_property": ["Our DFT code, r²SCAN+rVV10 single point with density of states (50 atoms, 72 k-points, 384-point k-mesh for the density of states): 2.5 min on 16 vCPUs (Intel Xeon)."]}}